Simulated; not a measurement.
{"formula": "Cs3RuCl7", "space_group": "P4/mbm", "property": "Mössbauer parameters", "of": {"nucleus": "99Ru"}, "method": {"name": "r²SCAN+rVV10", "program": "dft", "known_error": "In our tests its isomer shifts missed 11 measured ones by 0.06 mm/s on average, of a range of 1.9."}, "notes": ["The parameters are for atoms at rest. Velocities are for the γ ray of 89.4 keV. The coupling is eQVzz, for the excited level's tabulated quadrupole moment Q of +231 mb (Stone, IAEA, INDC(NDS)-0833, 2021).", "The hyperfine field rests on the calculated magnetic order, leaves out its orbital and dipolar parts, which can be as large, and isn't given as a value. In our tests on two oxides, with parallel spins, it was 0.9 and 2.9 times the measured one.", "The isomer shift is against Ru metal, from the density at the nucleus by a straight line that is fitted to the measured shifts of 11 sites. Four of those are complex ions, which we calculated in salts of our own choice. We haven't compared this nucleus's calculated couplings with measured ones.", "The gradients are those of the magnetic state, whose order, uneven filling of the orbitals or slight distortion can give a site a gradient or an asymmetry that the structure's symmetry forbids.", "The gradient at Ru depends on how its open d shell is filled, which spin–orbit coupling, left out here, can change. In our tests on four salts of Fe with nearly degenerate d orbitals, the splittings were mostly 1.6 to 3 times too large.", "The remaining notes are on the crystal's structure and ground state.", "Without a U, the gap in r²SCAN+rVV10 of a compound with moments on an open d shell can be several times too narrow.", "r²SCAN+rVV10 can choose the wrong magnetic order, or give one to a crystal that really has none."], "caution": "The crystal's structure or ground state is in some doubt; see the notes after the results.", "structure": {"cell": {"a": 9.859, "c": 7.109}, "sites": [["Cs", "2a", 0, 0, 0], ["Cs", "4h", 0.1788, 0.6788, 0.5], ["Ru", "2d", 0, 0.5, 0], ["Cl", "2b", 0, 0, 0.5], ["Cl", "4g", 0.1681, 0.6681, 0], ["Cl", "8k", 0.382, 0.882, 0.2313]], "relaxed_in": "r²SCAN+rVV10", "starting_structure": "a calculated one from the Alexandria database"}, "values": {"sites": {"Ru": {"isomer_shift_mm_per_s": -0.37, "quadrupole_coupling_mm_per_s": 1.73, "Vzz_1e21_V_per_m2": 22.3, "asymmetry": 0.05, "Vzz_axis": "at right angles to c", "contact_hyperfine_field_T": null}}}, "ground_state": {"method": "r²SCAN+rVV10", "program": "dft", "energy_above_hull_meV_per_atom": 35, "magnetic_order": "antiferromagnetic"}, "notes_on_the_results": {"notes": ["At Ru the calculation gives a contact hyperfine field of size 33.3 T.", "By Löwdin's projections, Ru's d orbitals hold 6.54 electrons, and dxy + dx²−y² − (dxz + dyz)/2 − dz² is +0.62, with z along the axis of Vzz. These counts move charge from anions to cations, so they compare only between sites with like neighbours, and to about 0.03 electron. A positive imbalance makes Vzz more positive, but uneven p orbitals, which aren't counted, often outweigh it.", "The remaining notes are on the crystal's structure and ground state.", "The ground state leaves out spin–orbit coupling, which is strong on Ru, and can change or remove the moments, and with them the order and any gap."]}, "run_times": {"this_property": ["r²SCAN+rVV10 single point with electric field gradients (44 atoms, 36 k-points, spin-polarised): 3.6 min on 16 vCPUs (Intel Xeon).", "r²SCAN+rVV10 single point (44 atoms, 36 k-points, spin-polarised): 1.9 min on 16 vCPUs (Intel Xeon).", "Together these used 88 vCPU-minutes."]}}